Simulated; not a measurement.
{"series": "Ions by the loss of Br from MoCl₃₋ₙBrₙ, in the gas", "what_changes": "the number of Cl ligands that Br replaces, n", "about": "These values are gathered from the members' own records, and the series may have further members that aren't given here. A pair of members is compared in the methods that have both. The methods disagree on it if two put it in opposite orders, each by more than any stated margin, and it's otherwise too close to tell if one is within that margin. Signs are counted likewise. A percentage is null where the mean size is within the margin. Agreement between methods doesn't show that they're right.", "quantities": [{"quantity": "the threshold at 0 K of dissociative attachment, with the electron on what is lost, in eV", "methods_and_checks": ["A threshold is the least energy that an electron has to bring for the parts at rest, with no barrier or resonance calculated, and a negative one means that the step gives out energy. Single points in PySCF, in a triple-zeta basis with diffuse functions (quadruple zeta for CCSD(T)), on ωB97X-D3(BJ) structures, with a shared spin–orbit shift and, unless the value is vertical, zero-point energy. A member may never have been made. Each ion has the lowest form that any start reached. Other isomers weren't searched for, and may lie lower. Thresholds of attachment aren't checked against measurements."], "members": [{"member": "e⁻ + MoCl2Br → MoCl2 + Br⁻", "ωB97M-V": 0.0, "PBE0-D3(BJ)": 0.09, "r²SCAN-D4": 0.13, "B2GP-PLYP-D3(BJ)": 0.19, "CCSD(T)": 0.05}, {"member": "e⁻ + MoClBr2 → MoClBr + Br⁻", "ωB97M-V": -0.03, "PBE0-D3(BJ)": 0.08, "r²SCAN-D4": 0.12, "B2GP-PLYP-D3(BJ)": 0.19, "CCSD(T)": 0.04}, {"member": "e⁻ + MoBr3 → MoBr2 + Br⁻", "ωB97M-V": -0.04, "PBE0-D3(BJ)": 0.06, "r²SCAN-D4": 0.1, "B2GP-PLYP-D3(BJ)": 0.19, "CCSD(T)": 0.02}], "agreement": {"margin": 0.05, "all methods": {"on_each_member's_sign": {"agree": 0, "disagree": 0, "too_close_to_tell": 3}, "on_each_pair's_order": {"agree": 0, "disagree": 0, "too_close_to_tell": 3}}, "PBE0-D3(BJ) against ωB97M-V": {"on_each_member's_sign": {"agree": 0, "disagree": 0, "too_close_to_tell": 3}, "on_each_pair's_order": {"agree": 0, "disagree": 0, "too_close_to_tell": 3}, "mean_difference": 0.1, "mean_absolute_difference_as_percent_of_the_mean_size": null, "mean_absolute_difference_in_changes_between_members_as_percent_of_their_mean_size": null}, "r²SCAN-D4 against ωB97M-V": {"on_each_member's_sign": {"agree": 0, "disagree": 0, "too_close_to_tell": 3}, "on_each_pair's_order": {"agree": 0, "disagree": 0, "too_close_to_tell": 3}, "mean_difference": 0.14, "mean_absolute_difference_as_percent_of_the_mean_size": null, "mean_absolute_difference_in_changes_between_members_as_percent_of_their_mean_size": null}, "B2GP-PLYP-D3(BJ) against ωB97M-V": {"on_each_member's_sign": {"agree": 0, "disagree": 0, "too_close_to_tell": 3}, "on_each_pair's_order": {"agree": 0, "disagree": 0, "too_close_to_tell": 3}, "mean_difference": 0.213, "mean_absolute_difference_as_percent_of_the_mean_size": null, "mean_absolute_difference_in_changes_between_members_as_percent_of_their_mean_size": null}, "CCSD(T) against ωB97M-V": {"on_each_member's_sign": {"agree": 0, "disagree": 0, "too_close_to_tell": 3}, "on_each_pair's_order": {"agree": 0, "disagree": 0, "too_close_to_tell": 3}, "mean_difference": 0.06, "mean_absolute_difference_as_percent_of_the_mean_size": null, "mean_absolute_difference_in_changes_between_members_as_percent_of_their_mean_size": null}}}, {"quantity": "the threshold at 0 K of dissociative ionisation, in eV", "methods_and_checks": ["A threshold is the least energy that an electron has to bring for the parts at rest, with no barrier or resonance calculated, and a negative one means that the step gives out energy. Single points in PySCF, in a triple-zeta basis with diffuse functions (quadruple zeta for CCSD(T)), on ωB97X-D3(BJ) structures, with a shared spin–orbit shift and, unless the value is vertical, zero-point energy. A member may never have been made. Each ion has the lowest form that any start reached. Other isomers weren't searched for, and may lie lower. The check that follows covers only the members that are marked as within it. On 16 measured thresholds of dissociative ionisation (of halomethanes, three hydrides and three carbonyls), ωB97M-V is off by a mean of 0.25 eV (2.1%), which passes the limit of 3% that was set beforehand, as do its trends."], "members": [{"member": "e⁻ + MoCl2Br → MoCl2⁺ + Br + 2 e⁻", "ωB97M-V": 11.92, "PBE0-D3(BJ)": 11.99, "r²SCAN-D4": 11.98, "B2GP-PLYP-D3(BJ)": 11.98, "CCSD(T)": 11.93}, {"member": "e⁻ + MoClBr2 → MoClBr⁺ + Br + 2 e⁻", "ωB97M-V": 11.82, "PBE0-D3(BJ)": 11.86, "r²SCAN-D4": 11.85, "B2GP-PLYP-D3(BJ)": 11.86, "CCSD(T)": 11.82}, {"member": "e⁻ + MoBr3 → MoBr2⁺ + Br + 2 e⁻", "ωB97M-V": 11.73, "PBE0-D3(BJ)": 11.75, "r²SCAN-D4": 11.73, "B2GP-PLYP-D3(BJ)": 11.74, "CCSD(T)": 11.71}], "agreement": {"margin": 0.05, "all methods": {"on_each_member's_sign": {"agree": 3, "disagree": 0}, "on_each_pair's_order": {"agree": 3, "disagree": 0}}, "PBE0-D3(BJ) against ωB97M-V": {"on_each_member's_sign": {"agree": 3, "disagree": 0}, "on_each_pair's_order": {"agree": 3, "disagree": 0}, "mean_difference": 0.0433, "mean_absolute_difference_as_percent_of_the_mean_size": 0.4, "mean_absolute_difference_in_changes_between_members_as_percent_of_their_mean_size": 26.3}, "r²SCAN-D4 against ωB97M-V": {"on_each_member's_sign": {"agree": 3, "disagree": 0}, "on_each_pair's_order": {"agree": 3, "disagree": 0}, "mean_difference": 0.03, "mean_absolute_difference_as_percent_of_the_mean_size": 0.3, "mean_absolute_difference_in_changes_between_members_as_percent_of_their_mean_size": 31.6}, "B2GP-PLYP-D3(BJ) against ωB97M-V": {"on_each_member's_sign": {"agree": 3, "disagree": 0}, "on_each_pair's_order": {"agree": 3, "disagree": 0}, "mean_difference": 0.0367, "mean_absolute_difference_as_percent_of_the_mean_size": 0.3, "mean_absolute_difference_in_changes_between_members_as_percent_of_their_mean_size": 26.3}, "CCSD(T) against ωB97M-V": {"on_each_member's_sign": {"agree": 3, "disagree": 0}, "on_each_pair's_order": {"agree": 3, "disagree": 0}, "mean_difference": -0.00333, "mean_absolute_difference_as_percent_of_the_mean_size": 0.1, "mean_absolute_difference_in_changes_between_members_as_percent_of_their_mean_size": 15.8}}}, {"quantity": "the threshold at 0 K of dissociative attachment, with the electron on what remains, in eV", "methods_and_checks": ["A threshold is the least energy that an electron has to bring for the parts at rest, with no barrier or resonance calculated, and a negative one means that the step gives out energy. Single points in PySCF, in a triple-zeta basis with diffuse functions (quadruple zeta for CCSD(T)), on ωB97X-D3(BJ) structures, with a shared spin–orbit shift and, unless the value is vertical, zero-point energy. A member may never have been made. Each ion has the lowest form that any start reached. Other isomers weren't searched for, and may lie lower. Thresholds of attachment aren't checked against measurements."], "members": [{"member": "e⁻ + MoCl2Br → MoCl2⁻ + Br", "ωB97M-V": 0.87, "PBE0-D3(BJ)": 0.97, "r²SCAN-D4": 1.12, "B2GP-PLYP-D3(BJ)": 1.06, "CCSD(T)": 0.86}, {"member": "e⁻ + MoClBr2 → MoClBr⁻ + Br", "ωB97M-V": 0.73, "PBE0-D3(BJ)": 0.85, "r²SCAN-D4": 1.0, "B2GP-PLYP-D3(BJ)": 0.96, "CCSD(T)": 0.73}, {"member": "e⁻ + MoBr3 → MoBr2⁻ + Br", "ωB97M-V": 0.6, "PBE0-D3(BJ)": 0.74, "r²SCAN-D4": 0.89, "B2GP-PLYP-D3(BJ)": 0.86, "CCSD(T)": 0.6}], "agreement": {"margin": 0.05, "all methods": {"on_each_member's_sign": {"agree": 3, "disagree": 0}, "on_each_pair's_order": {"agree": 3, "disagree": 0}}, "PBE0-D3(BJ) against ωB97M-V": {"on_each_member's_sign": {"agree": 3, "disagree": 0}, "on_each_pair's_order": {"agree": 3, "disagree": 0}, "mean_difference": 0.12, "mean_absolute_difference_as_percent_of_the_mean_size": 16.4, "mean_absolute_difference_in_changes_between_members_as_percent_of_their_mean_size": 14.8}, "r²SCAN-D4 against ωB97M-V": {"on_each_member's_sign": {"agree": 3, "disagree": 0}, "on_each_pair's_order": {"agree": 3, "disagree": 0}, "mean_difference": 0.27, "mean_absolute_difference_as_percent_of_the_mean_size": 36.8, "mean_absolute_difference_in_changes_between_members_as_percent_of_their_mean_size": 14.8}, "B2GP-PLYP-D3(BJ) against ωB97M-V": {"on_each_member's_sign": {"agree": 3, "disagree": 0}, "on_each_pair's_order": {"agree": 3, "disagree": 0}, "mean_difference": 0.227, "mean_absolute_difference_as_percent_of_the_mean_size": 30.9, "mean_absolute_difference_in_changes_between_members_as_percent_of_their_mean_size": 25.9}, "CCSD(T) against ωB97M-V": {"on_each_member's_sign": {"agree": 3, "disagree": 0}, "on_each_pair's_order": {"agree": 3, "disagree": 0}, "mean_difference": -0.00333, "mean_absolute_difference_as_percent_of_the_mean_size": 0.5, "mean_absolute_difference_in_changes_between_members_as_percent_of_their_mean_size": 3.7}}}]}